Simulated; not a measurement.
{"formula": "Hg2SiSe4", "space_group": "I-4", "property": "refractive index and optical absorption", "method": {"name": "r²SCAN+rVV10 by independent particles, moved to HSE06's gap, without excitons, local fields, phonons or spin–orbit coupling", "program": "dft", "known_error": "In our tests on 54 crystals with direct gaps over 1.2 eV, it missed the refractive index measured below the gap by 3% on average, while Abbe numbers were about a quarter too high, and absorption near the edge was often only half the measured."}, "notes": ["The onsets share the error of HSE06's gap. In our tests on 150 semiconductors to which it gave 1 to 4 eV, HSE06 missed the measured gap by 0.3 eV on average, and was up to about 1 eV too narrow in ionic ones.", "The remaining notes are on the crystal's structure and ground state.", "Without spin–orbit coupling, a narrow gap in r²SCAN+rVV10 of a compound of Sb, Te, Hg or Tl can be too wide as well as too narrow."], "caution": "Some of these results are doubtful; see the notes after them.", "values": {"refractive_index_at_long_wavelengths": 2.88, "electronic_permittivity": 8.31, "refractive_index_at_589_nm": 3.32, "refractive_index_at_589_nm_by_polarisation": {"across c": 3.39, "along c": 3.16}, "birefringence_at_long_wavelengths": 0.146, "birefringence_at_589_nm": 0.232, "abbe_number": null, "onset_of_direct_absorption_at_1_per_μm_eV": 1.76, "onset_above_band_gap_eV": 0.11, "onset_of_direct_absorption_at_10_per_μm_eV": 2.64, "direct_absorption_at_589_nm_per_μm": 3.8, "efficiency_of_an_ideal_solar_cell_0.5_μm_thick_by_direct_absorption_percent": 25.3}, "structure": {"cell": {"a": 5.682, "c": 11.196}, "sites": [["Hg", "2a", 0, 0, 0], ["Hg", "2c", 0, 0.5, 0.25], ["Si", "2b", 0, 0, 0.5], ["Se", "8g", 0.1845, 0.2535, 0.6283]], "relaxed_in": "r²SCAN+rVV10", "starting_structure": "a calculated one from the Open Quantum Materials Database"}, "ground_state": {"method": "r²SCAN+rVV10", "program": "dft", "energy_above_hull_meV_per_atom": 0, "magnetic_order": "none"}, "notes_on_the_results": {"notes": ["Every transition is moved up by 0.49 eV, which makes the least direct gap 1.73 eV, as in HSE06. The band gap in HSE06 is 1.66 eV, and without phonons nothing is absorbed between the two.", "The transition across r²SCAN+rVV10's least direct gap, at Γ, is allowed: its Kane energy 2|p|²/m is 7.45 eV, as a mean over polarisations (7.6 across c and 7.2 along c). That is summed over the 3 transitions within about 0.03 eV of the lowest.", "The polarisations' onsets lie close together: their spread, from where one reaches 1 per μm to where all do, is 0.02 eV.", "Up to 9 eV, the mean ε₂, smoothed by 0.1 eV, has peaks of 12 at 3.3 eV, 9.2 at 4.3 eV, 8.6 at 5.6 eV and 8.0 at 6.9 eV.", "Light of 589 nm lies above the direct gap, so the index there is the real part of a complex one, which we haven't tested and which can change fast with the wavelength. The mean index rises by 0.3352 from 656 to 486 nm, for an Abbe number of 6.9, which doesn't count, since the crystal absorbs at or near those wavelengths.", "Sunlight (AM1.5G) offers 23.8 mA/cm² above the band gap of 1.66 eV, of which a film 500 nm thick on a mirror, with no reflection at its front, absorbs 20.3 by direct transitions. With only the radiative loss of a perfect absorber with that gap, a film's efficiency would be 25.3%.", "Spin–orbit coupling, which is left out, narrows the least direct gap by 0.13 eV, and may move the onsets by as much."]}, "run_times": {"this_property": ["HSE06 single point with band energies (7 atoms, 75 k-points, bands at 2 k-points): 10 s on 16 vCPUs (AMD EPYC).", "r²SCAN+rVV10 single point with independent-particle optics (7 atoms, 5×5×5 k-mesh, 88 bands, k·p interpolation between the k-points): 36 s on 4 vCPUs (Intel Xeon).", "r²SCAN+rVV10 single point with independent-particle optics (7 atoms, 5×5×5 k-mesh, 1 k-point for the optics, 12 empty bands): 39 s on 4 vCPUs (Intel Xeon).", "Together these used 7.7 vCPU-minutes."]}}